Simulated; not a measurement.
{"formula": "SrY2F8", "space_group": "C2", "property": "refractive index and optical absorption", "method": {"name": "r²SCAN by independent particles, moved to HSE06's gap, without excitons, local fields, phonons or spin–orbit coupling", "program": "dft", "known_error": "In our tests on 54 crystals with direct gaps over 1.2 eV, it missed the refractive index measured below the gap by 3% on average, while Abbe numbers were about a quarter too high, and absorption near the edge was often only half the measured."}, "notes": ["The onsets rest on HSE06's gap, which is too narrow in such halides, and leave out excitons, which lower a real edge and so take back part of that error. In our tests on five, that gap lay from 1.5 eV under the measured edge of absorption to 0.3 above it.", "The remaining notes are on the crystal's structure and ground state.", "The gap of a halide in r²SCAN is typically 25 to 35% too narrow, by our tests."], "caution": "The crystal's structure or ground state is in some doubt; see the notes after the results.", "structure": {"cell": {"a": 13.109, "b": 4.208, "c": 5.584, "beta": 112.61}, "sites": [["Sr", "2a", 0, 0, 0], ["Y", "4c", 0.1596, 0.5064, 0.6699], ["F", "4c", 0.0129, 0.4846, 0.2731], ["F", "4c", 0.0982, 0.9902, 0.6778], ["F", "4c", 0.1889, 0.8231, 0.3579], ["F", "4c", 0.1965, 0.3167, 0.0711]], "relaxed_in": "r²SCAN", "starting_structure": "a calculated one from the Alexandria database"}, "values": {"refractive_index_at_long_wavelengths": 1.54, "electronic_permittivity": 2.37, "refractive_index_at_589_nm": 1.55, "refractive_index_at_589_nm_by_polarisation": {"nearly perpendicular to the ab plane": 1.54, "at 6° from a": 1.55, "along b": 1.55}, "birefringence_at_long_wavelengths": 0.013, "birefringence_at_589_nm": 0.013, "abbe_number": 100, "onset_of_direct_absorption_at_1_per_μm_eV": 9.06, "onset_above_band_gap_eV": 0.13, "onset_of_direct_absorption_at_10_per_μm_eV": 10.26, "direct_absorption_at_589_nm_per_μm": 0, "efficiency_of_an_ideal_solar_cell_0.5_μm_thick_by_direct_absorption_percent": 0.0}, "ground_state": {"method": "r²SCAN", "program": "dft", "energy_above_hull_meV_per_atom": 61, "magnetic_order": "none"}, "notes_on_the_results": {"notes": ["Every transition is moved up by 1.46 eV, which makes the least direct gap 8.94 eV, as in HSE06. That is also its band gap.", "The transition across r²SCAN's least direct gap, at Γ, is weak: its Kane energy 2|p|²/m is 0.45 eV, as a mean over polarisations. The first transition at that point whose mean Kane energy is 1 eV or more lies 1.36 eV higher.", "Some polarisation reaches 1 per μm at 8.96 eV, and at 9.46 eV all of them do, a spread of 0.50 eV. The first polarisation lies at 46° from a and the last at 31° from c, 82° apart. In between, the strongest absorption falls back to 2.0 per μm, at 9.19 eV.", "Up to 16 eV, the mean ε₂, smoothed by 0.1 eV, has a peak of 4.4 at 12.5 eV.", "The remaining notes are on the crystal's structure and ground state.", "Another structure of this formula, one built by analogy with a form of BaY₂F₈, in space group C2/m, lies 38 meV per atom below the crystal."]}, "run_times": {"this_property": ["HSE06 single point with band energies (11 atoms, 50 k-points, bands at 4 k-points): 13 s on 16 vCPUs (Intel Xeon).", "r²SCAN single point with independent-particle optics (11 atoms, 135 k-points, 96 bands, k·p interpolation between the k-points): 94 s on 4 vCPUs (Intel Xeon).", "r²SCAN single point with independent-particle optics (11 atoms, 135 k-points, 1 k-point for the optics, 40 empty bands): 37 s on 4 vCPUs (Intel Xeon).", "Together these used 12 vCPU-minutes."]}}